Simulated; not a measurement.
{"formula": "MnPdPtZn", "space_group": "I-4m2", "property": "relaxed structure and formation energy", "method": {"name": "r²SCAN", "program": "our DFT code", "known_error": "On magnetic metals in our tests, it missed measured formation enthalpies by 0.08 eV per atom and volumes by 2% on average. Its competing phases and elements may have used any of our builds. Put on one zero, their energies agreed within 0.13 meV per atom in nine of ten, but about one magnetic run in fifty ended in another state."}, "notes": ["A learned potential took the relaxation's first steps, and DFT finished it. No distortion of lower symmetry was looked for, except any that an order of spins or orbitals brings, so the crystal may be unstable against one.", "The values with spin–orbit coupling rest on a further run, with no atom moved and the spins started along c. All the others leave it out. In our tests on six compounds, our DFT code and VASP differed by 0.01 eV per atom on average in the coupling's effect on the formation energy.", "The hull is built from a list of measured and predicted phases of these elements, in the same method. Most of those were relaxed by a learned potential and then loosely by DFT, which in a few left the potential's cell as it was.", "In our tests the cohesive energies of 22 transition metals missed by 0.4 eV per atom on average, and a compound carries its elements' errors in proportion.", "The states at the Fermi level are averaged over about 0.1 eV.", "Our list of phases has no other structure of this formula, so none was compared.", "r²SCAN can give a metal moments that are too large, or that the real one lacks, and can choose the wrong order."], "values": {"formation_energy_eV_per_atom": -0.648, "energy_above_hull_meV_per_atom": 30, "cohesive_energy_eV_per_atom": 4.27, "band_gap_eV": 0.0, "states_at_fermi_level_per_eV_per_atom": 0.16, "unenhanced_sommerfeld_coefficient_mJ_per_K2_per_mol_of_atoms": 0.37, "density_g_per_cm3": 12.18, "volume_Å3_per_atom": 14.38, "magnetic_order": "antiferromagnetic", "kind_of_order_is_decided_in_this_method": true, "net_moment_μB_per_formula_unit": 0.0, "formation_energy_with_spin_orbit_eV_per_atom": -0.632, "band_gap_with_spin_orbit_eV": 0.0, "states_at_fermi_level_with_spin_orbit_per_eV_per_atom": 0.16, "dimensions_of_bonding": 3, "is_polar": false, "nearest_neighbours_Å": {"Mn–Pd": 2.68, "Mn–Pt": 2.68, "Pd–Zn": 2.68}, "neighbours": {"Mn": "4 Pd at 2.68 Å, 4 Pt at 2.68 Å and 4 Zn at 2.88 Å [cuboctahedron]", "Pd": "4 Mn at 2.68 Å, 4 Zn at 2.68 Å and 4 Pt at 2.88 Å [cuboctahedron]", "Pt": "4 Mn at 2.68 Å, 4 Zn at 2.68 Å and 4 Pd at 2.88 Å [cuboctahedron]", "Zn": "4 Pd at 2.68 Å, 4 Pt at 2.68 Å and 4 Mn at 2.88 Å [cuboctahedron]"}, "lowest_mixture_of_other_formulas": [{"formula": "MnPt", "space_group": "P4/mmm", "share_of_atoms": 0.5, "formation_energy_eV_per_atom": -0.76, "structure_is_from": "the Materials Project"}, {"formula": "PdZn", "space_group": "P4/mmm", "share_of_atoms": 0.5, "formation_energy_eV_per_atom": -0.596, "structure_is_from": "the Materials Project"}], "energy_above_that_mixture_meV_per_atom": 30}, "structure": {"cell": {"a": 4.066, "c": 6.959}, "sites": [["Mn", "2a", 0, 0, 0], ["Pd", "2c", 0, 0.5, 0.25], ["Pt", "2d", 0, 0.5, 0.75], ["Zn", "2b", 0, 0, 0.5]], "relaxed_in": "r²SCAN", "before_relaxation": {"source": "a calculated one from the Open Quantum Materials Database", "space_group": "I-4m2", "cell": {"a": 4.126, "c": 6.908}, "sites": [["Mn", "2a", 0, 0, 0], ["Pd", "2c", 0, 0.5, 0.25], ["Pt", "2d", 0, 0.5, 0.75], ["Zn", "2b", 0, 0, 0.5]]}}, "notes_on_the_results": {"notes": ["The formation energy is relative to antiferromagnetic δ-Mn (lower in r²SCAN than its usual form), fcc Pd (ferromagnetic in r²SCAN, unlike the real metal; the moments lower that metal by about 10 meV per Pd atom), fcc Pt and hcp Zn.", "Its electrons could fill whole bands, but these overlap the next by at least 1.64 eV."]}, "run_times": {"relaxation_and_ground_state": ["The learned potential PET-OMat, first guess at the structure, which DFT may not use (4 atoms): 11 s on 4 vCPUs (AMD EPYC).", "Our DFT code, r²SCAN single point, 9 runs (spin-polarised): from 8 s (4 atoms, 144 k-points) to 40 s (16 atoms, 200 k-points, light settings) on 4 vCPUs (AMD EPYC), summing to 3.4 min.", "Our DFT code, r²SCAN single point, 2 runs (spin-polarised, light settings): 13 s (8 atoms, 500 k-points) and 16 s (16 atoms, 216 k-points) on 16 vCPUs (AMD EPYC).", "Our DFT code, r²SCAN relaxation (4 atoms, 9×9×9 k-mesh, spin-polarised, 6 steps): 20 s on 4 vCPUs (AMD EPYC).", "Our DFT code, r²SCAN relaxation, 3 runs (spin-polarised): from 18 s (8 atoms, 384 k-points, 5 steps) to 25 s (4 atoms, 3,888 k-points, 5 steps) on 16 vCPUs (AMD EPYC), summing to 63 s.", "Our DFT code, r²SCAN single point with band energies (8 atoms, 720 k-points, bands at 175 k-points, spin-polarised): 23 s on 16 vCPUs (AMD EPYC).", "Our DFT code, r²SCAN single point with density of states (8 atoms, 245 k-points, 1,960-point k-mesh for the density of states, spin-polarised): 19 s on 16 vCPUs (AMD EPYC).", "Our DFT code, r²SCAN+SOC single point with density of states (8 atoms, 245 k-points, 1,960-point k-mesh for the density of states): 27 s on 16 vCPUs (AMD EPYC).", "Together these used 59 vCPU-minutes."]}}